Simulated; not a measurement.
{"material": "Al0.75Sc0.25N with Ga on 25% of the cation sites, stress-free", "series": ["Al0.75Sc0.25N with n Ga on cation sites, in a cell of 48 formula units, stress-free: the number n changes", "Wurtzites with 12 Ga on cation sites, in a cell of 48 formula units, stress-free: the host changes"], "method": "Plane-wave PAW DFT in our DFT code, with static nuclei, in a neutral periodic cell of 48 formula units, Al24Sc12Ga12N48. Structures were searched with the learned potential PET-MAD, which also proposed the steps, and relaxed on r²SCAN+rVV10's forces at the k-point (¼, ¼, ¼). Values in r²SCAN, PBEsol and LDA are each relaxed again in that functional, on its own lattice, and HSE06's are single points on the r²SCAN+rVV10 structures. Energies, gaps and charges are taken on four k-points that include Γ, after a search for lower electronic states, which also tries spin in the main method, and in the others if the gap is narrow. A gap is between the last filled and the first empty level there, a defect's included. The smooth cutoff is centred at 570 eV, or 510 eV in HSE06. The cell's size and c/a are free, and it keeps its hexagonal or cubic shape. The cations are in one fixed quasi-random arrangement. Coordinations are Hoppe's effective ones, with their weighted bond lengths. The layered structure is the wurtzite's own cell, relaxed with each column's mean buckling held at zero, so it needn't be a minimum. Rock salt and zinc blende have a quasi-random arrangement of their own. Two cells' levels are lined up by the mean electrostatic potential at their N atoms. There is no vibrational, surface or interface energy.", "known_errors": ["The checks against measurements give mean differences, for r²SCAN+rVV10 unless another method is named. Our marks were set beforehand. A value's is in brackets, and changes between compositions or stresses have to be within 50% of their size, with 80% going the right way.", "The lattice constant a, against AlScN and GaScN films: 0.8% off on 13 values (mark 1%); the changes are 31% off; 9 of 9 go the right way. This met our marks.", "The ratio c/a, against AlScN, AlBN, GaScN and ZnMgO films: 0.9% off on 20 values (mark 1.5%); the changes are 33% off; 12 of 12 go the right way. This met our marks.", "The HSE06 gap, against AlScN, AlBN, AlYN and ZnMgO films: 12% off on 13 values (mark 10%); the changes are 39% off; 7 of 8 go the right way. This missed our marks.", "The dopant's share past which rock salt is lower than wurtzite, against where it first appears in films: 33% off on 4 values (mark 25%). This missed our marks. It's 49% against 35 to 40% in AlScN, 37% against 58% in ZnMgO, and 19% against 30% in AlCrN.", "Other dopants weren't checked, nor the effects of vacancies or strain.", "VASP's r²SCAN+rVV10 differs by 1% on 7 energies (of 339 meV per formula unit on average).", "In undoped crystals, on 33 energies (of 350 meV per formula unit on average), the differences from the RPA are 3% for r²SCAN+rVV10, 5% for r²SCAN, 9% for PBEsol, 6% for LDA and 4% for HSE06.", "A doped cell's stress-free phases are searched twice, the second time harder. So a lower form may remain.", "Another quasi-random arrangement of the dopants changed 36 energies between phases by 5% on average, and 27 meV per formula unit at most."], "energy_over_the_wurtzite_phase_meV_per_formula_unit": {"layered hexagonal (held flat)": {"r²SCAN+rVV10": 186.2, "r²SCAN": 197.3, "PBEsol": 152.7, "LDA": 148.8, "HSE06": 187.4, "methods_agree_on_the_sign": "yes"}, "rock salt": {"r²SCAN+rVV10": 280.0, "r²SCAN": 328.6, "PBEsol": 213.7, "LDA": 198.8, "HSE06": 301.9, "methods_agree_on_the_sign": "yes"}, "zinc blende": {"r²SCAN+rVV10": 84.2, "r²SCAN": 83.6, "PBEsol": 77.0, "LDA": 78.8, "HSE06": 88.6, "methods_agree_on_the_sign": "yes"}}, "lowest_of_these": {"r²SCAN+rVV10": "wurtzite", "r²SCAN": "wurtzite", "PBEsol": "wurtzite", "LDA": "wurtzite", "HSE06": "wurtzite"}, "changes": {"from": "AlN with Sc on 25% of the cation sites, stress-free", "the layered hexagonal (held flat) phase's energy over the wurtzite phase's, in meV per formula unit": {"r²SCAN+rVV10": 74.6, "r²SCAN": 75.0, "PBEsol": 77.9, "LDA": 82.4, "HSE06": 77.7, "methods_agree_on_the_sign": "yes"}, "the rock salt phase's energy over the wurtzite phase's, in meV per formula unit": {"r²SCAN+rVV10": 122.3, "r²SCAN": 126.2, "PBEsol": 139.2, "LDA": 145.4, "HSE06": 141.6, "methods_agree_on_the_sign": "yes"}, "the zinc blende phase's energy over the wurtzite phase's, in meV per formula unit": {"r²SCAN+rVV10": -15.6, "r²SCAN": -15.3, "PBEsol": -16.4, "LDA": -17.7, "HSE06": -15.1, "methods_agree_on_the_sign": "yes"}, "the wurtzite phase's gap, in eV": {"r²SCAN+rVV10": -0.09, "r²SCAN": -0.12, "PBEsol": -0.15, "LDA": 0.04, "HSE06": -0.19, "methods_agree_on_the_sign": "no"}, "the wurtzite phase's last filled and first empty levels, in eV": {"HSE06": [0.28, 0.09]}}, "phases": {"wurtzite": {"search": "PET-MAD relaxed 51 starts, of which 51 kept this phase, and r²SCAN+rVV10 refined 2.", "r²SCAN+rVV10": {"a_A": 3.232, "c_A": 5.076, "c_over_a": 1.57, "mean_u": 0.3873, "least_and_most_buckling_of_a_column_A": [0.38, 0.66], "volume_per_cation_site_A3": 22.96, "by_element": {"Al": {"coordination": 4.0, "bond_A": 1.9, "bader_charge_e": 2.49}, "Ga": {"coordination": 4.0, "bond_A": 1.957, "bader_charge_e": 1.65}, "Sc": {"coordination": 4.0, "bond_A": 2.073, "bader_charge_e": 1.89}, "N": {"coordination": 3.8, "bond_A": 1.944, "bader_charge_e": -2.13}}}, "r²SCAN": {"a_A": 3.236, "c_A": 5.089}, "PBEsol": {"a_A": 3.236, "c_A": 5.076}, "LDA": {"a_A": 3.21, "c_A": 5.029}, "gap_eV": {"r²SCAN+rVV10": 3.84, "r²SCAN": 3.85, "PBEsol": 3.28, "LDA": 3.44, "HSE06": 4.62}}, "layered hexagonal (held flat)": {"r²SCAN+rVV10": {"a_A": 3.402, "c_A": 4.351, "c_over_a": 1.279, "mean_u": 0.5, "least_and_most_buckling_of_a_column_A": [0.0, 0.0], "volume_per_cation_site_A3": 21.81, "by_element": {"Al": {"coordination": 4.4, "bond_A": 1.966, "bader_charge_e": 2.51}, "Ga": {"coordination": 4.4, "bond_A": 2.001, "bader_charge_e": 1.7}, "Sc": {"coordination": 4.8, "bond_A": 2.11, "bader_charge_e": 1.89}, "N": {"coordination": 4.4, "bond_A": 2.005, "bader_charge_e": -2.15}}}, "r²SCAN": {"a_A": 3.406, "c_A": 4.363}, "PBEsol": {"a_A": 3.408, "c_A": 4.344}, "LDA": {"a_A": 3.381, "c_A": 4.302}, "gap_eV": {"r²SCAN+rVV10": 2.36, "r²SCAN": 2.37, "PBEsol": 1.96, "LDA": 1.92, "HSE06": 3.22}, "last_filled_and_first_empty_levels'_shifts_from_the_wurtzite_phase_eV": {"HSE06": [1.18, -0.23]}}, "rock salt": {"search": "PET-MAD relaxed 51 starts, of which 51 kept this phase, and r²SCAN+rVV10 refined 2.", "r²SCAN+rVV10": {"a_A": 4.211, "volume_per_cation_site_A3": 18.67, "by_element": {"Al": {"coordination": 5.9, "bond_A": 2.065, "bader_charge_e": 2.53}, "Sc": {"coordination": 5.9, "bond_A": 2.167, "bader_charge_e": 1.91}, "Ga": {"coordination": 5.9, "bond_A": 2.106, "bader_charge_e": 1.73}, "N": {"coordination": 5.8, "bond_A": 2.096, "bader_charge_e": -2.17}}}, "r²SCAN": {"a_A": 4.217}, "PBEsol": {"a_A": 4.213}, "LDA": {"a_A": 4.177}, "gap_eV": {"r²SCAN+rVV10": 2.42, "r²SCAN": 2.44, "PBEsol": 1.94, "LDA": 1.9, "HSE06": 3.26}, "last_filled_and_first_empty_levels'_shifts_from_the_wurtzite_phase_eV": {"HSE06": [0.85, -0.51]}}, "zinc blende": {"search": "PET-MAD relaxed 51 starts, of which 51 kept this phase, and r²SCAN+rVV10 refined 2.", "r²SCAN+rVV10": {"a_A": 4.521, "volume_per_cation_site_A3": 23.1, "by_element": {"Al": {"coordination": 4.0, "bond_A": 1.907, "bader_charge_e": 2.49}, "Sc": {"coordination": 4.0, "bond_A": 2.065, "bader_charge_e": 1.87}, "Ga": {"coordination": 4.0, "bond_A": 1.957, "bader_charge_e": 1.61}, "N": {"coordination": 3.9, "bond_A": 1.948, "bader_charge_e": -2.11}}}, "r²SCAN": {"a_A": 4.528}, "PBEsol": {"a_A": 4.524}, "LDA": {"a_A": 4.486}, "gap_eV": {"r²SCAN+rVV10": 3.42, "r²SCAN": 3.45, "PBEsol": 2.95, "LDA": 2.95, "HSE06": 4.19}, "last_filled_and_first_empty_levels'_shifts_from_the_wurtzite_phase_eV": {"HSE06": [-0.15, -0.58]}}}, "r²SCAN+rVV10_structure_of_the_wurtzite_phase": {"cell_A": [[9.697, 0.0, 0.0], [0.0, 11.197, 0.0], [0.0, 0.0, 10.152]], "fractional_positions": {"Al": "0.9995 0.0029 0.9985; 0.9987 0.1633 0.2512; 0.1630 0.4128 0.2484; 0.9947 0.0014 0.5027; 0.9946 0.1666 0.7516; 0.0000 0.4999 0.9992; 0.1576 0.9207 0.2571; 0.9948 0.4985 0.5026; 0.1571 0.7535 0.5053; 0.9926 0.6652 0.7483; 0.1587 0.9188 0.7465; 0.3306 0.1718 0.2603; 0.5018 0.4098 0.2567; 0.3332 0.4980 0.0089; 0.5014 0.7493 0.9988; 0.5053 0.9209 0.2560; 0.5085 0.7509 0.5037; 0.5025 0.9127 0.7473; 0.8374 0.2472 0.0024; 0.6689 0.1627 0.2553; 0.8348 0.2498 0.5018; 0.8384 0.7488 0.9971; 0.6759 0.5011 0.5028; 0.8409 0.9156 0.7503", "Ga": "0.1602 0.2513 0.0035; 0.1533 0.2530 0.5002; 0.1588 0.4169 0.7539; 0.0031 0.6692 0.2531; 0.5087 0.2497 0.4995; 0.6731 0.9983 0.5045; 0.6761 0.1635 0.7501; 0.8382 0.4155 0.7528; 0.6676 0.5017 0.0006; 0.8379 0.9204 0.2504; 0.8341 0.7499 0.5026; 0.6749 0.6711 0.7537", "Sc": "0.1557 0.7507 0.9919; 0.3297 0.9979 0.0063; 0.5025 0.2533 0.0030; 0.3324 0.9941 0.4841; 0.3275 0.1631 0.7385; 0.5045 0.4188 0.7430; 0.3322 0.6728 0.2444; 0.3279 0.4987 0.4863; 0.3323 0.6696 0.7436; 0.6726 0.9944 0.9929; 0.8367 0.4128 0.2448; 0.6690 0.6711 0.2432", "N": "0.0045 0.0050 0.1873; 0.1626 0.2479 0.1985; 0.9920 0.1620 0.4388; 0.1456 0.4146 0.4332; 0.9975 0.0048 0.6901; 0.1469 0.2536 0.6917; 0.9951 0.1660 0.9399; 0.1661 0.4208 0.9481; 0.0135 0.5056 0.1843; 0.1590 0.7639 0.1948; 0.0015 0.6619 0.4464; 0.1450 0.9119 0.4424; 0.9986 0.5044 0.6898; 0.1479 0.7560 0.6955; 0.9840 0.6549 0.9333; 0.1548 0.9257 0.9322; 0.3312 0.0028 0.2230; 0.5010 0.2450 0.2099; 0.3298 0.1795 0.4490; 0.5171 0.4169 0.4451; 0.3323 0.9821 0.6920; 0.5117 0.2419 0.6918; 0.3252 0.1708 0.9435; 0.4962 0.4281 0.9461; 0.3338 0.4851 0.2024; 0.5004 0.7678 0.1835; 0.3318 0.6848 0.4561; 0.5170 0.9084 0.4405; 0.3217 0.4949 0.6871; 0.5139 0.7540 0.6888; 0.3405 0.6603 0.9570; 0.4974 0.9051 0.9323; 0.6645 0.0024 0.1988; 0.8338 0.2349 0.1893; 0.6750 0.1653 0.4430; 0.8343 0.4145 0.4506; 0.6718 0.9937 0.7009; 0.8380 0.2490 0.6888; 0.6801 0.1712 0.9405; 0.8383 0.4121 0.9511; 0.6550 0.4933 0.1918; 0.8463 0.7568 0.1835; 0.6667 0.6633 0.4481; 0.8381 0.9168 0.4436; 0.6820 0.5077 0.6898; 0.8386 0.7548 0.6943; 0.6697 0.6718 0.9506; 0.8509 0.9084 0.9367"}}, "run_times": ["one phase's search with PET-MAD, and its r²SCAN+rVV10 relaxations in our DFT code, 6 runs (96 atoms): 114 to 216 s each on 8 vCPUs (AMD EPYC, Intel Xeon).", "one route's r²SCAN+rVV10 relaxations and elastic bands in our DFT code, with starts and steps from PET-MAD (96 atoms): 848 s on 8 vCPUs (Intel Xeon).", "r²SCAN+rVV10 single points in our DFT code, with a search for lower electronic states and Bader charges (96 atoms): 2,016 s on 8 vCPUs (Intel Xeon).", "the phases, bands and saddle relaxed again in r²SCAN, in our DFT code, with steps from PET-MAD (96 atoms): 483 s on 8 vCPUs (Intel Xeon).", "r²SCAN single points in our DFT code, with a search for lower electronic states (96 atoms): 473 s on 8 vCPUs (Intel Xeon).", "the phases, bands and saddle relaxed again in PBEsol, in our DFT code, with steps from PET-MAD (96 atoms): 357 s on 8 vCPUs (Intel Xeon).", "PBEsol single points in our DFT code, with a search for lower electronic states (96 atoms): 157 s on 8 vCPUs (Intel Xeon).", "the phases, bands and saddle relaxed again in LDA, in our DFT code, with steps from PET-MAD (96 atoms): 547 s on 8 vCPUs (Intel Xeon).", "LDA single points in our DFT code, with a search for lower electronic states (96 atoms): 162 s on 8 vCPUs (Intel Xeon).", "HSE06 single points in our DFT code, with a search for lower electronic states (96 atoms): 1,007 s on 16 vCPUs (AMD EPYC)."]}